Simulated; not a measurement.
{"formula": "PdH", "space_group": "Fm-3m", "property": "the elastic constants, and the bulk, shear and Young's moduli", "method": {"name": "small strains, starting from the crystal as relaxed in PBE", "program": "our DFT code", "run_in": "PBE", "as_run": ["Our DFT code strained the relaxed crystal, in PBE."], "in_general": "The cell is strained slightly along each independent direction, its atoms are relaxed, and the elastic constants are read from the stresses, in the ground state's own method and magnetic order. The moduli are Hill's means for a dense polycrystal at 0 K. They say how a perfect crystal gives at first, and nothing of when it yields or breaks. Our DFT code, VASP or ABINIT gives the forces and stresses, and our own scripts fit the constants to them. Outside our DFT code they also relax the atoms, and they correct VASP's stress for its cutoff."}, "notes": ["Our DFT code strained the relaxed crystal, in PBE."], "caution": "Some of these results are doubtful; see the notes after them.", "structure": {"cell": {"a": 4.132}, "sites": [["Pd", "4a", 0, 0, 0], ["H", "4b", 0.5, 0.5, 0.5]], "relaxed_in": "PBE", "starting_structure": "a measured one from the Crystallography Open Database"}, "values": {"bulk_modulus_in_GPa": 175, "shear_modulus_in_GPa": 37, "Young's_modulus_in_GPa": 105}, "notes_on_the_results": {"notes": ["Elastic constants in GPa (atoms relaxed under strains of about 2%): C₁₁ = 199, C₁₂ = 163, C₄₄ = 60.2.", "A polycrystal, by Hill's mean: bulk modulus 175 GPa, shear modulus 37.4 GPa, Young's modulus 105 GPa, Poisson's ratio 0.40. The crystal is so anisotropic that the mean is only a rough guide, since Reuss's and Voigt's bounds put the shear modulus between 31.4 and 43.4 GPa."]}, "run_times": {"this_calculation": ["Our DFT code, PBE relaxation in a fixed cell for the elastic constants, 2 runs (2 atoms, 28×28×28 k-mesh, 1 step): 3 to 8 s each on 16 vCPUs (AMD EPYC)."]}}